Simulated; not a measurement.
{"formula": "Na2BaAg2Sb2", "space_group": "R-3m", "property": "Mössbauer parameters", "of": {"nucleus": "121Sb"}, "method": {"name": "r²SCAN+rVV10", "program": "dft", "known_error": "In our tests its isomer shifts missed 16 measured ones by 0.5 mm/s on average, and its quadrupole couplings missed 83 measured ones of various elements, three of them Sb's, by 10% in the median."}, "notes": ["The parameters are for atoms at rest. Velocities are for the γ ray of 37.13 keV. The coupling is eQVzz, for the ground level's tabulated quadrupole moment Q of −543 mb (Stone, IAEA, INDC(NDS)-0833, 2021).", "The isomer shift is against InSb, from the density at the nucleus by a straight line that is fitted to the measured shifts of 16 sites. In our tests that line put InSb itself at +0.47 mm/s, and not at zero. How well it ranks similar crystals hasn't been tested.", "Spin–orbit coupling is left out, which can move the gradients at and beside Sb. In our tests it moved some heavy elements' by next to nothing, and Bi's in Bi₂Se₃ by over half."], "caution": "The crystal's structure or ground state is in some doubt; see the notes after the results.", "structure": {"cell": {"a": 4.862, "c": 28.078}, "sites": [["Na", "6c", 0, 0, 0.137], ["Ba", "3a", 0, 0, 0], ["Ag", "6c", 0, 0, 0.4186], ["Sb", "6c", 0, 0, 0.2523]], "relaxed_in": "r²SCAN+rVV10", "starting_structure": "a calculated one from the Alexandria database"}, "values": {"sites": {"Sb": {"isomer_shift_mm_per_s": 1.38, "quadrupole_coupling_mm_per_s": 4.4, "Vzz_1e21_V_per_m2": -10.0, "asymmetry": 0, "Vzz_axis": "along c"}}}, "ground_state": {"method": "r²SCAN+rVV10", "program": "dft", "energy_above_hull_meV_per_atom": 5, "magnetic_order": "none"}, "notes_on_the_results": {"notes": ["By Löwdin's projections, Sb's valence shell holds 1.63 s and 4.31 p electrons, of which the p orbital along the axis of Vzz holds 1.52 electrons, and the two across it 1.40 each on average. These counts move charge from anions to cations, so they compare only between sites with like neighbours, and to about 0.03 electron. In our tests an imbalance of under 0.2 electron followed the gradient poorly. In a few test crystals an s electron was worth about −19 mm/s of shift, and a p electron +1.", "The remaining notes are on the crystal's structure and ground state.", "In r²SCAN+rVV10, a gap as narrow as this crystal's is often half the real one, or less."]}, "run_times": {"this_property": ["r²SCAN+rVV10 single point with electric field gradients, 2 runs (7 atoms): 11 s (1,323 k-points) and 22 s (2,646 k-points) on 16 vCPUs (Intel Xeon).", "r²SCAN+rVV10 single point (7 atoms, 500 k-points): 41 s on 4 vCPUs (Intel Xeon).", "Together these used 12 vCPU-minutes."]}}